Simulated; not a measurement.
{"formula": "Ca4MgTe5", "space_group": "R-3m", "property": "lattice thermal conductivity", "of": {"temperature_K": 600}, "method": {"name": "the phonons' Boltzmann equation with three-phonon, four-phonon and isotope scattering, and wave-like tunnelling between branches, on forces from r²SCAN+rVV10", "program": "The DFT code, phono3py 4.13 and FourPhonon 1.3, with our own scripts for the force constants", "known_error": "In our tests near 300 K, some in PBEsol, crystals that were too anharmonic for this method or had imaginary modes came out at 0.3 to 4 times the measured value."}, "notes": ["Ca and Mg are ordered here on sites with like surroundings, over which a real sample may mix them at random. The conductivity is the ordered model's. Scattering by disorder is left out, so the disordered alloy's may be several times lower, above all where it mixes unlike masses.", "An element's sites are numbered in the order in which the structure lists them.", "Wavevectors q are in the reciprocal axes of the conventional cell.", "The values leave out spin–orbit coupling.", "The remaining notes are on the crystal's structure and ground state.", "The gap in r²SCAN+rVV10 is typically 20 to 30% too narrow, by our tests.", "With spin–orbit coupling a gap in r²SCAN+rVV10 is usually too narrow, so it needn't be nearer the real one than the gap without."], "caution": "Some of these results are doubtful; see the notes after them.", "values": {"conductivity_W_per_m_K": null}, "structure": {"cell": {"a": 4.426, "c": 54.367}, "sites": [["Ca", "6c", 0, 0, 0.2008], ["Ca", "6c", 0, 0, 0.3978], ["Mg", "3a", 0, 0, 0], ["Te", "3b", 0, 0, 0.5], ["Te", "6c", 0, 0, 0.0985], ["Te", "6c", 0, 0, 0.3036]], "relaxed_in": "r²SCAN+rVV10", "starting_structure": "a calculated one from the Alexandria database"}, "ground_state": {"method": "r²SCAN+rVV10", "program": "dft", "energy_above_hull_meV_per_atom": 18, "magnetic_order": "none"}, "notes_on_the_results": {"notes": ["The conductivity isn't settled, since in displacements as large as thermal motion's at 600 K the cubic forces are 30.4% of the harmonic ones, and we trust force constants of the lattice at rest only up to 30%. Its phonons' widths are on average 6.8% of their frequencies. The fitted force constants give no imaginary phonon.", "The solution itself came to 1.88 W/(m K), as a mean over directions. That and the figures below may be far off, and count as no values. In our tests, crystals that were too anharmonic mostly came out at 0.4 to 0.9 times their measured conductivities, but CuI at 4 times. The force constants were fitted to the forces in 96 randomly displaced supercells, with Born charges found by perturbation theory with r²SCAN.", "By direction, the solution came to 1.77 W/(m K) in the plane of a and b, and 2.10 along c.", "The heat capacity is 1.34 MJ/(m³ K). In displacements as large as classical thermal motion's, the cubic forces are 30% of the harmonic ones. The strongest bonds set that figure, which says little of a loosely held atom. Over all the modes, most of which carry little heat, the phonons' widths are on average 6.8% of their frequencies, and would be 3.9% without four-phonon scattering. Four-phonon collisions make 20% of the scattering of those that carry the heat.", "Half of the heat is carried by phonons below 52 cm⁻¹, and nine tenths below 98, in a spectrum that reaches 245 and whose widest gap runs from 119 to 132. Half is carried by free paths of over 9.7 nm, in modes that hold 2.8% of the heat capacity. Half is carried by phonons that are faster than 1.9 km/s, and half by those that live longer than 5.2 ps. These medians follow whichever modes still carry the heat, so more scattering can raise them.", "By frequency, in steps of 20 cm⁻¹ from zero, the shares of the heat are 9, 28, 22, 19, 13 and 5%, with 4% above 120. By branch, counted from the lowest at each wavevector, the first 6 carry 19, 15, 18, 7, 7 and 7%, and the other 24 together 27%.", "These are the 8 modes with the largest shares of the heat on this mesh of 867 wavevectors, each with its number of equivalent wavevectors, its frequency, speed and lifetime, and their joint share: branch 3 at q = (0, 0, 1), a wave that triples the cell, ×2, 25 cm⁻¹, 4.0 km/s, 78 ps, 5.8%; branch 3 at q = (1/17, 1/17, 1), ×12, 32 cm⁻¹, 2.0 km/s, 46 ps, 2.4%; branch 1 at q = (1/17, 1/17, 0), ×6, 20 cm⁻¹, 2.1 km/s, 63 ps, 2.3%; branch 2 at q = (2/17, 0, 1), ×6, 26 cm⁻¹, 1.9 km/s, 81 ps, 2.2%; branch 1 at q = (0, 1/17, 1), ×6, 18 cm⁻¹, 2.2 km/s, 42 ps, 2.0%; branch 1 at q = (1/17, 0, 1), ×6, 18 cm⁻¹, 2.2 km/s, 40 ps, 1.9%; branch 3 at q = (1/17, 0, 0), ×6, 21 cm⁻¹, 4.1 km/s, 9.8 ps, 1.6%; branch 5 at q = (0, 2/17, 1), ×6, 47 cm⁻¹, 3.8 km/s, 11 ps, 1.2%. The modes nearest Γ also stand for the longer waves that the mesh misses, so their shares, and those of the lowest frequencies, depend on the mesh. The four-phonon rates are sampled at random, so the lifetime and share of a mode that is scattered mostly that way can be far off.", "It would be 23% higher without four-phonon scattering, 1% higher with one isotope of each element, and the same by relaxation times. Tunnelling between modes gives 17% of it, or 0.32 W/(m K), which is left out of the shares of the heat above. Our own correction for the longest sound waves, which phono3py's mesh samples poorly, gives 7% of the conductivity. In grains of 100 nm, whose walls scatter every phonon, it is 1.56 W/(m K), or 83% as much. That includes 0.32 W/(m K) of tunnelling, which was calculated again with the walls' scattering added to the modes' widths. Of the heat in those grains, tunnelling aside, half is carried below 59 cm⁻¹ and nine tenths below 101, and the lowest three branches carry 43%. With tunnelling, the conductivity within such a grain is 1.53 W/(m K) along a, 1.53 along b and 1.61 along c. Tunnelling isn't calculated again for the mean values without four-phonon scattering and with one isotope of each element, but is held at 0.32 W/(m K).", "By the fitted force constants, the lowest optical mode at Γ is 45 cm⁻¹, moving the atoms mostly perpendicular to c, with 81% of its kinetic energy on Te (47% on Te2 and 33% on Te3) and 19% on Ca (15% on Ca2); and the lowest mode of the waves that double the cell, at q = (0, 0, 3/2), is 23 cm⁻¹, moving the atoms mostly perpendicular to c, with 77% of its kinetic energy on Te (40% on Te2 and 28% on Te1) and 23% on Ca (16% on Ca1). Under 40 cm⁻¹ the fit can be off by tens of cm⁻¹, and can hide a weak instability. A mode can be low because its atoms are heavy, so these shares needn't show which atom is held most loosely.", "At 600 K its phonons are strongly damped. Heat then also shifts their frequencies, which is left out, and can change the value by a third or more.", "A separate calculation of its harmonic spectrum, by frozen waves, found no imaginary mode at its own wavevectors."]}, "run_times": {"this_property": ["Drawing of randomly displaced supercells: 1 s on 4 vCPUs (AMD EPYC).", "r²SCAN+rVV10 single point, 100 runs: from 7 s (40 atoms, 4 k-points) to 45 s (50 atoms, 24 k-points) on 16 vCPUs (AMD EPYC), summing to 22 min.", "r²SCAN DFPT permittivity and Born charges with their ground state (10 atoms, 64 k-points, further k-points of its own for the field's response): 26 s on 16 vCPUs (AMD EPYC).", "phono3py and FourPhonon, phonon Boltzmann transport with three-phonon scattering and randomly sampled four-phonon processes, after a fit of force constants to given forces (10 atoms, 867 three-phonon q-points): 3.2 min on 16 vCPUs (AMD EPYC).", "Together these used 6.8 vCPU-hours."]}}